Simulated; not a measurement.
{"formula": "NaSmP2S6", "space_group": "P2_1/c", "property": "the gap in a hybrid whose share of exact exchange follows the crystal's screening", "method": {"name": "a dielectric-dependent hybrid, starting from the crystal as relaxed in r²SCAN", "program": "dft", "run_in": "DD-r²SCANH", "in_general": "DD-r²SCANH is r²SCAN with a share 1/ε∞ of exact exchange at every range. Elements beyond Ni bring spin–orbit coupling, except beside some lanthanides. Zero-point motion, narrowing wide gaps by up to 1 eV, is omitted. Allowing for both, over 39 solids (Riemelmoser et al., 2026, Nat. Commun. 17, 8323) its mean error was 0.1 eV for gaps under 4.5 eV and 0.4 above. HSE06 rivals it only below 2 eV. The DFT code gives the permittivity and the levels, and our own scripts find the band edges among them.", "caveats": ["This hybrid has no fitted number, but its authors chose r²SCAN as its base by agreement with measured band gaps, and this crystal may have been among those compared.", "Our PAW files hold the 4f electrons of Sm in the core, as those of a trivalent ion, so its 4f moments and levels are left out unless a method treats that shell by name."]}, "notes": ["The DFT code calculated the crystal as relaxed in r²SCAN, with no atom moved, in the dielectric-dependent hybrid DD-r²SCANH, which here is r²SCAN with 19.3% exact exchange at every range.", "The 4f electrons of Sm are held in the core, so this is the gap between the other bands, and any 4f level inside it is missed. The hybrid's stated error wasn't measured on such crystals.", "The DFT code can't include spin–orbit coupling with that core."], "structure": {"cell": {"a": 11.722, "b": 7.356, "c": 11.123, "beta": 111.6}, "sites": [["Na", "4e", 0.1425, 0.1114, 0.3764], ["Sm", "4e", 0.3473, 0.611, 0.5898], ["P", "4e", 0.1926, 0.6147, 0.2456], ["P", "4e", 0.3243, 0.1031, 0.7484], ["S", "4e", 0.0869, 0.5056, 0.3316], ["S", "4e", 0.1215, 0.6991, 0.0607], ["S", "4e", 0.2189, 0.2037, 0.131], ["S", "4e", 0.3049, 0.6863, 0.8523], ["S", "4e", 0.4065, 0.1866, 0.9348], ["S", "4e", 0.4492, 0.5207, 0.1868]], "relaxed_in": "r²SCAN", "starting_structure": "a measured one from the Crystallography Open Database"}, "values": {"band_gap_by_DD-r²SCANH_in_eV": 4.36, "excess_of_the_least_direct_gap_over_the_band_gap_by_DD-r²SCANH_in_eV": 0.11, "electronic_permittivity_by_r²SCAN": 5.19}, "notes_on_the_results": {"notes": ["That share is the inverse of the electronic permittivity, which by perturbation theory in r²SCAN is 5.19, the mean of the principal values 4.82, 5.18 and 5.56.", "Band gap in DD-r²SCANH, without spin–orbit coupling: 4.36 eV, indirect, from a point near k = (0.3, 0.3, −0.36) to a point near k = (0.04, 0, −0.4). The least direct gap is 4.47 eV, at Γ. Here k is in the reciprocal axes of the conventional cell."]}, "run_times": {"this_calculation": ["r²SCAN DFPT permittivity and Born charges with their ground state (40 atoms, 12 k-points, 96-point k-mesh for the field's response in a reduced basis): 12 min on 16 vCPUs (Intel Xeon).", "r²SCAN-based global hybrid single point with band energies (40 atoms, 9 k-points, bands at 10 k-points): 7.2 min on 32 vCPUs (Intel Xeon).", "Together these used 7.0 vCPU-hours."]}}